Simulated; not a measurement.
{"material": "amorphous Be₀.₆Ti₀.₄O₁.₄ on 4H-SiC", "family": "amorphous insulators on GaN and silicon carbide", "design": {"channel": "4H-SiC", "host": "Be", "guest": "Ti", "share": 0.4, "nitrogen": 0}, "what": "one cell of amorphous Be₀.₆Ti₀.₄O₁.₄", "formula": "Be30Ti20O70", "method": "Quenched from the melt with the learned potential PET-MAD, which also gave the vibrations, and relaxed with its cell in r²SCAN (our DFT code). The gap with vibrations is from one snapshot, so its difference from the gap at rest is noisy. A gap is at Γ. It passes over one filled level for every 20 anions, and up to as many empty ones that are spread over fewer than ten atoms. The optical permittivity is from r²SCAN in VASP.", "check_against_measurements": {"summary": "Barriers for holes were compared with 18 photoemission values from three groups, mostly of simple oxides on GaN. A change of insulator within one group's values was 0.63 eV off, against 1.03 eV for predicting no change, but among the metal oxides alone it was hardly better than predicting no change. Barriers for electrons failed the same check (1.6 eV off, no better than no change), and oxynitrides, the interface's own dipole and the other properties are unchecked.", "properties": {"barrier for holes": {"bar": "missed, with an error in a change of 0.63 eV, where 0.5 was allowed and predicting no change gives 1.03", "least_change_taken_as_resolved": "0.65 eV"}}, "failed": {"barrier for electrons": "an error in a change of 1.63 eV, against a bar of 0.50 and 1.60 for predicting no change"}}, "known_limit": "Against 12 measured cases on GaN and SiC, ten of this method's conduction edges were within about 0.8 eV, as often high as low. MgO's was about 3 eV too low, and that of an oxide of Al and Ti 1.5 eV too high. So a change in the barrier for electrons between insulators was no better than predicting none.", "caveats": ["By our own rule, a cell is partly crystallised if its cations' strongest Bragg peak is over half a perfect crystal's. Glassy ones have 0.15 to 0.4 of it, and some lie between.", "The hybrid's gaps of these glasses can miss those of real films by about 2 eV either way. Silica's is 9.9 eV against a measured 8.9 (Afanas'ev and Stesmans, 2000), and MgO's barriers on GaN are 2.3 eV for holes and 0.1 for electrons, against a measured 1.2 and 2.8 (Supardan and colleagues, 2019)."], "quench_ps": 15.6, "partly_crystallised": false, "density_g_cm3": 2.97, "optical_permittivity_zz": 3.937, "gap_ev": {"r2scan": 3.431, "hse06": 4.614, "dielectric_dependent_pbe0": 5.427, "dielectric_dependent_pbe0_with_vibrations": 5.263}, "cations": {"Be": {"anions_around": 3.7, "median_bond_angstrom": 1.62}, "Ti": {"anions_around": 5.3, "median_bond_angstrom": 1.904}}, "largest_force_left_ev_angstrom": 0.047, "structure_from_learned_potential": {"lattice_angstrom": [[10.999, 0.0, 0.0], [0.0, 10.999, 0.0], [0.0, 0.0, 10.999]], "sites_fractional": [["O", 0.7953, 0.7176, 0.5952], ["Be", 0.0552, 0.5963, 0.1952], ["O", 0.6359, 0.8445, 0.8846], ["O", 0.0902, 0.359, 0.0477], ["Be", 0.122, 0.0317, 0.3889], ["O", 0.9571, 0.4393, 0.4496], ["Be", 0.4463, 0.1116, 0.9196], ["Ti", 0.1267, 0.7603, 0.4919], ["O", 0.7266, 0.1312, 0.4655], ["Be", 0.9337, 0.7028, 0.295], ["O", 0.4791, 0.4906, 0.1501], ["O", 0.3148, 0.4778, 0.6171], ["O", 0.2483, 0.1101, 0.4271], ["Ti", 0.6882, 0.7751, 0.2118], ["O", 0.2985, 0.8672, 0.1876], ["O", 0.1229, 0.2898, 0.559], ["O", 0.9742, 0.9258, 0.0606], ["O", 0.1611, 0.3707, 0.7801], ["Be", 0.3805, 0.0285, 0.4482], ["Be", 0.8409, 0.219, 0.1822], ["O", 0.1739, 0.0184, 0.0333], ["O", 0.7882, 0.3484, 0.1204], ["O", 0.4718, 0.1246, 0.3753], ["O", 0.7588, 0.5942, 0.8562], ["O", 0.8749, 0.2838, 0.3154], ["Be", 0.8399, 0.3539, 0.733], ["Ti", 0.7684, 0.7609, 0.8982], ["Ti", 0.3264, 0.5552, 0.1303], ["Be", 0.2464, 0.9995, 0.1593], ["Be", 0.2653, 0.3636, 0.6821], ["O", 0.2008, 0.7526, 0.3474], ["Be", 0.1488, 0.8307, 0.2342], ["O", 0.13, 0.829, 0.8834], ["Be", 0.6258, 0.1397, 0.0637], ["Ti", 0.8215, 0.4439, 0.3075], ["O", 0.0417, 0.6888, 0.6362], ["O", 0.6435, 0.4152, 0.9611], ["Be", 0.0874, 0.9195, 0.9812], ["O", 0.2785, 0.5051, 0.9728], ["Ti", 0.0228, 0.2785, 0.418], ["O", 0.0078, 0.5769, 0.8967], ["O", 0.7087, 0.131, 0.1895], ["O", 0.3423, 0.3277, 0.4394], ["Ti", 0.058, 0.713, 0.8038], ["O", 0.353, 0.7043, 0.0325], ["Ti", 0.0676, 0.216, 0.7239], ["O", 0.9851, 0.6876, 0.4269], ["Be", 0.2018, 0.127, 0.9518], ["O", 0.4921, 0.1417, 0.7877], ["Be", 0.0254, 0.0348, 0.1365], ["Be", 0.7762, 0.3352, 0.9736], ["O", 0.7275, 0.0717, 0.7096], ["O", 0.6071, 0.5586, 0.6544], ["O", 0.9047, 0.2362, 0.6696], ["O", 0.0937, 0.0688, 0.6808], ["Be", 0.3327, 0.7975, 0.3169], ["Be", 0.5452, 0.8457, 0.4173], ["O", 0.2799, 0.7231, 0.5758], ["O", 0.1336, 0.2866, 0.298], ["O", 0.3978, 0.799, 0.7756], ["O", 0.4018, 0.881, 0.4156], ["O", 0.6799, 0.6146, 0.1935], ["Be", 0.035, 0.0042, 0.5687], ["Ti", 0.3588, 0.6671, 0.8716], ["O", 0.9599, 0.1627, 0.1176], ["O", 0.4835, 0.5654, 0.8526], ["O", 0.6862, 0.3373, 0.7377], ["Ti", 0.1335, 0.4552, 0.917], ["Ti", 0.8295, 0.0978, 0.5841], ["O", 0.8994, 0.7996, 0.7948], ["Be", 0.3878, 0.4459, 0.4997], ["Be", 0.9193, 0.8178, 0.13], ["Be", 0.2686, 0.6024, 0.6505], ["O", 0.9018, 0.9456, 0.5948], ["O", 0.7634, 0.5483, 0.447], ["O", 0.0428, 0.7377, 0.1841], ["O", 0.9254, 0.5562, 0.2372], ["Ti", 0.628, 0.4974, 0.8112], ["O", 0.7159, 0.195, 0.9522], ["O", 0.8445, 0.8091, 0.2634], ["Be", 0.0209, 0.2359, 0.0155], ["Ti", 0.6519, 0.6553, 0.5369], ["O", 0.3289, 0.1131, 0.1828], ["Be", 0.4, 0.1294, 0.6807], ["Ti", 0.6315, 0.0903, 0.3342], ["O", 0.6305, 0.9296, 0.3361], ["O", 0.8765, 0.373, 0.8778], ["O", 0.0801, 0.1803, 0.8954], ["Ti", 0.4044, 0.8431, 0.6148], ["O", 0.3951, 0.0115, 0.6011], ["O", 0.8888, 0.4881, 0.6885], ["O", 0.4857, 0.5309, 0.4466], ["O", 0.1135, 0.9824, 0.2517], ["O", 0.3308, 0.1795, 0.9563], ["O", 0.5215, 0.246, 0.103], ["O", 0.314, 0.2327, 0.6562], ["O", 0.1189, 0.9215, 0.4916], ["Be", 0.255, 0.2332, 0.5246], ["Be", 0.166, 0.3715, 0.1787], ["Be", 0.4119, 0.7881, 0.1349], ["Ti", 0.611, 0.381, 0.1245], ["O", 0.5582, 0.8053, 0.5674], ["O", 0.4008, 0.676, 0.2483], ["O", 0.5502, 0.8305, 0.1136], ["O", 0.8006, 0.7687, 0.0552], ["O", 0.1739, 0.5224, 0.1975], ["O", 0.2184, 0.6217, 0.7829], ["O", 0.3075, 0.3355, 0.1668], ["Be", 0.8694, 0.8223, 0.6554], ["Be", 0.8862, 0.5126, 0.838], ["O", 0.5407, 0.0416, 0.9964], ["O", 0.6443, 0.412, 0.2926], ["Be", 0.3699, 0.2235, 0.0886], ["Ti", 0.6534, 0.1836, 0.8006], ["Be", 0.5729, 0.9067, 0.9952], ["Ti", 0.319, 0.2238, 0.3071], ["Ti", 0.5424, 0.5688, 0.2989], ["Ti", 0.9082, 0.5729, 0.5424], ["O", 0.9987, 0.1102, 0.4572], ["O", 0.6021, 0.7193, 0.368]]}, "structure_after_r2scan": {"lattice_angstrom": [[10.91, 0.068, -0.094], [0.068, 10.724, 0.202], [-0.094, 0.202, 11.224]], "sites_fractional": [["O", 0.7921, 0.7067, 0.5945], ["Be", 0.0527, 0.6014, 0.1878], ["O", 0.6304, 0.8365, 0.895], ["O", 0.103, 0.3565, 0.0304], ["Be", 0.1208, 0.0354, 0.3827], ["O", 0.9436, 0.433, 0.4513], ["Be", 0.4384, 0.1133, 0.922], ["Ti", 0.1268, 0.7578, 0.4918], ["O", 0.7251, 0.1366, 0.4726], ["Be", 0.9395, 0.7028, 0.2987], ["O", 0.4961, 0.5033, 0.1412], ["O", 0.3289, 0.4791, 0.6219], ["O", 0.2496, 0.1153, 0.4234], ["Ti", 0.6906, 0.7795, 0.2279], ["O", 0.2986, 0.8697, 0.1902], ["O", 0.1191, 0.2919, 0.5491], ["O", 0.9663, 0.9339, 0.0565], ["O", 0.1698, 0.3712, 0.7726], ["Be", 0.3823, 0.0336, 0.4438], ["Be", 0.8435, 0.2259, 0.1747], ["O", 0.1668, 0.0262, 0.0368], ["O", 0.7833, 0.3537, 0.1114], ["O", 0.4724, 0.1329, 0.3703], ["O", 0.7637, 0.5849, 0.8628], ["O", 0.8755, 0.2881, 0.3042], ["Be", 0.843, 0.3397, 0.7404], ["Ti", 0.7692, 0.7558, 0.9079], ["Ti", 0.3312, 0.5517, 0.1265], ["Be", 0.2409, 0.0059, 0.1624], ["Be", 0.2764, 0.3633, 0.6839], ["O", 0.1997, 0.7509, 0.3499], ["Be", 0.1476, 0.835, 0.2372], ["O", 0.1291, 0.8266, 0.8976], ["Be", 0.6229, 0.1322, 0.0676], ["Ti", 0.8172, 0.4525, 0.3117], ["O", 0.0264, 0.7167, 0.6411], ["O", 0.6311, 0.4005, 0.9557], ["Be", 0.0827, 0.9239, 0.9844], ["O", 0.2963, 0.5084, 0.9668], ["Ti", 0.0221, 0.2798, 0.407], ["O", 0.0121, 0.5713, 0.8931], ["O", 0.7099, 0.1322, 0.1925], ["O", 0.3389, 0.3385, 0.4369], ["Ti", 0.0556, 0.7194, 0.8087], ["O", 0.3566, 0.7119, 0.0334], ["Ti", 0.0763, 0.211, 0.7125], ["O", 0.985, 0.6791, 0.4321], ["Be", 0.1941, 0.1383, 0.9536], ["O", 0.4844, 0.1383, 0.7913], ["Be", 0.0241, 0.0469, 0.1233], ["Be", 0.7685, 0.3245, 0.9728], ["O", 0.7211, 0.0565, 0.7188], ["O", 0.6054, 0.5406, 0.6572], ["O", 0.906, 0.225, 0.6734], ["O", 0.1012, 0.0607, 0.6707], ["Be", 0.3317, 0.7966, 0.3186], ["Be", 0.5431, 0.8466, 0.4191], ["O", 0.2784, 0.7213, 0.5772], ["O", 0.1354, 0.2942, 0.288], ["O", 0.3883, 0.812, 0.7715], ["O", 0.4001, 0.8835, 0.4133], ["O", 0.6986, 0.6068, 0.2233], ["Be", 0.0343, 0.0045, 0.5592], ["Ti", 0.3574, 0.6773, 0.8755], ["O", 0.9556, 0.1766, 0.1002], ["O", 0.4912, 0.5872, 0.8513], ["O", 0.6927, 0.3237, 0.747], ["Ti", 0.1512, 0.4576, 0.906], ["Ti", 0.8209, 0.0907, 0.5975], ["O", 0.8948, 0.7971, 0.7996], ["Be", 0.3937, 0.4491, 0.503], ["Be", 0.9177, 0.8236, 0.1305], ["Be", 0.2753, 0.6016, 0.6576], ["O", 0.9034, 0.9413, 0.5936], ["O", 0.7557, 0.5404, 0.4528], ["O", 0.042, 0.7453, 0.1864], ["O", 0.9301, 0.5591, 0.2422], ["Ti", 0.6271, 0.4964, 0.8173], ["O", 0.7153, 0.1811, 0.9591], ["O", 0.8477, 0.8161, 0.2662], ["Be", 0.9984, 0.2553, 0.9843], ["Ti", 0.6417, 0.6421, 0.5387], ["O", 0.3191, 0.1237, 0.1851], ["Be", 0.4016, 0.1264, 0.6786], ["Ti", 0.6357, 0.0994, 0.3377], ["O", 0.6332, 0.9337, 0.3435], ["O", 0.8842, 0.3542, 0.8894], ["O", 0.0752, 0.1807, 0.8811], ["Ti", 0.4022, 0.8451, 0.6126], ["O", 0.4039, 0.0168, 0.5922], ["O", 0.8935, 0.4778, 0.696], ["O", 0.497, 0.5306, 0.4518], ["O", 0.1113, 0.9877, 0.2491], ["O", 0.326, 0.1884, 0.9589], ["O", 0.5176, 0.239, 0.1045], ["O", 0.3119, 0.2305, 0.6501], ["O", 0.121, 0.9218, 0.4853], ["Be", 0.2528, 0.2392, 0.5194], ["Be", 0.1651, 0.3746, 0.1651], ["Be", 0.4106, 0.7877, 0.1406], ["Ti", 0.6107, 0.3731, 0.1264], ["O", 0.5542, 0.7976, 0.567], ["O", 0.3981, 0.6687, 0.2504], ["O", 0.5536, 0.826, 0.124], ["O", 0.8023, 0.7612, 0.0626], ["O", 0.17, 0.5274, 0.1762], ["O", 0.2174, 0.6232, 0.7817], ["O", 0.3151, 0.3524, 0.1637], ["Be", 0.8891, 0.8024, 0.6513], ["Be", 0.8919, 0.5016, 0.8424], ["O", 0.5343, 0.0368, 0.9989], ["O", 0.6391, 0.3972, 0.2934], ["Be", 0.3677, 0.2281, 0.0894], ["Ti", 0.6504, 0.1702, 0.8103], ["Be", 0.5714, 0.8993, 0.0022], ["Ti", 0.3193, 0.2334, 0.3068], ["Ti", 0.5474, 0.5627, 0.2992], ["Ti", 0.9005, 0.5678, 0.5479], ["O", 0.0026, 0.1108, 0.4471], ["O", 0.5982, 0.7202, 0.3684]]}, "run_times": ["r²SCAN and HSE06 on the channel's crystal in our DFT code (8 atoms): 8 s on 16 vCPUs (Intel Xeon).", "melt, quench and vibrations of the glass with PET-MAD, 6 runs (120 atoms): 2,439 to 3,404 s each on 4 vCPUs (AMD EPYC).", "r²SCAN relaxation of the glass in our DFT code, 6 runs (120 atoms): 126 to 853 s each on 16 vCPUs (AMD EPYC, Intel Xeon).", "levels of the glass in our DFT code, once with HSE06 and twice with dielectric-dependent PBE0, 6 runs (120 atoms): 189 to 798 s each on 16 vCPUs (AMD EPYC, Intel Xeon).", "melt and quench of the insulator on the channel with PET-MAD, 10 runs (295 atoms): 785 to 1,847 s each on 16 vCPUs (AMD EPYC, Intel Xeon).", "r²SCAN relaxation of the stack in our DFT code, 10 runs (391 atoms): 169 to 336 s each on 16 vCPUs (AMD EPYC, Intel Xeon)."]}